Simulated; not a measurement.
{"material": "amorphous SiO₂/largely crystalline HfO₂ with an oxide layer of In, at 10.9×10¹⁴ cations/cm²", "family": "thinner and thicker dipole layers between amorphous silica and largely crystalline hafnia", "design": {"dopant": "In", "codopant": null, "share": 50, "cations": 12}, "added_cations_1e14_per_cm2": {"In": 10.88}, "method": "Learned potentials made this structure. NEP89 quenched the two films, and PET-MAD relaxed them, and then, with every mass set to 25 u, melted the middle of the stack at 5000 K, held it at 3200 K for 4.5 ps, cooled it to 1400 K in 9 ps and then to 100 K, and relaxed it. r²SCAN at 500 eV (PAW, Γ point, dipole correction) then relaxed it for up to 12 steps, towards 0.12 eV/Å. Atoms tagged 0 stayed where the potentials put them, and those tagged 2 moved as one body. The undoped stacks' and crystalline oxides' values were calculated beforehand in the DFT code, with the same PAW files. A threshold shift is the vacuum step of a blank, which is the same stack with a layer of HfO₂, less this stack's. The blank's layer has as many cations as this one. What HSE06 adds to the blank is taken from a blank with eight. No cell was tested for whether bonds still join the silica to the hafnia.", "check_against_measurements": "At this dose the method failed its check. With La, Al and Y, mean shifts from the blank were 0.37 V off, where predicting no shift gives 0.29, though the three came out in the measured order. From the stack with no layer, which wasn't the check's zero, they were 0.20 V off. The measured values were interpolated or scaled from other doses, and the other elements and quantities are unchecked at this one. No measured shift was compared for In.", "limits": "There is no silicon channel, gate metal or fixed charge, and the layer was put at the interface by hand. The potentials have no explicit long-range electrostatics. PET-MAD's energies favour large dipoles more than r²SCAN's do, so it probably exaggerates differences between layers. The slab's free faces can set its gap. The melt's height is fixed by an assumed volume for each oxide, which the added thickness mostly repeats.", "note": "This is one small glass. Its step scatters from glass to glass by 0.6 to 1.2 V, depending on the layer, so only the mean of many is a prediction. A state's shares are as the DFT code divides it among the atoms, and another division would give other shares.", "zero_of_the_shifts": "The blank only adds HfO₂ to HfO₂, which should shift nothing, yet its vacuum step lies 0.41 ± 0.05 V from that of the stack with no layer, for an unknown cause. So the zero of these shifts is unsure by about that much, and those from the blank were mostly more negative than the measured ones. This layer's mean shift is negative from the blank and positive from the stack with no layer, so the calculation doesn't show which way it moves a threshold.", "threshold_shift_of_all_cells_V": {"mean": -0.212, "standard_error": 0.07, "cells": 126, "mean_from_the_stack_with_no_layer": 0.197}, "r2SCAN": {"vacuum_step_hafnia_less_silica_eV": -1.862, "slab_gap_eV": 2.348, "highest_filled_state_shares": {"O": 0.94, "Si": 0.01, "Hf": 0.04, "In": 0.01}, "lowest_empty_state_shares": {"O": 0.55, "Si": 0.03, "Hf": 0.04, "In": 0.38}, "threshold_shift_V": -0.028, "largest_force_left_eV_per_angstrom": 0.098, "dopants": {"In": {"effective_coordination_number": 4.54, "oxygen_bond_angstrom": 2.119, "share_of_its_oxygens_on_Si": 0.48, "share_of_its_oxygens_on_Hf": 0.61}}, "Si_O_Si_bridges": 38, "oxygens_on_one_Si": 20, "O_O_bonds": 0}, "structure_from_the_learned_potentials": {"cell_angstrom": [10.5, 10.5, 30.0], "elements": "O Si O O O O O O Si Si O O O Si O O O Si O O Si O O O Si Si O Si Si Si Si O O O O O O Si Si O Si O Si O O O O O Si Si O O O Si O O O Si O O Si O Si O O Si Si O O O O O Hf O O O Hf O O O O O O O O O Hf O Hf O O O O O O O Hf O O O O O Hf O Hf O O O Hf O Hf Hf Hf O O O Hf O Hf Hf O O O Hf Hf O Hf O Hf O O Hf O O O Hf O Hf Hf Hf O Hf O O In In In O O O In In O In O O O In O O O In O O In In In O O O O O O In", "tags": "110000110001111101010001101100011000100010010101110001001001010101101000212111222211222212122122111221111212222212121111211221222122111112122111111111111111111111111111111111", "positions_angstrom": [[1.094, 1.798, 12.527], [0.746, 1.179, 9.197], [7.84, 9.416, 5.574], [8.157, 5.403, 7.363], [1.144, 0.239, 5.821], [3.814, 4.537, 5.561], [7.027, 8.822, 10.112], [7.032, 0.877, 9.45], [5.002, 1.686, 6.096], [2.759, 5.348, 6.524], [5.724, 2.92, 5.35], [6.389, 1.535, 12.326], [4.764, 10.223, 9.974], [6.96, 8.168, 11.59], [8.448, 2.716, 16.999], [4.985, 5.785, 10.014], [7.448, 3.324, 8.872], [0.372, 2.958, 11.596], [1.737, 1.59, 7.943], [8.889, 7.663, 14.483], [8.158, 5.497, 5.736], [0.932, 2.723, 5.623], [3.029, 6.828, 5.942], [1.371, 4.181, 11.592], [9.412, 6.698, 10.514], [9.995, 9.21, 8.626], [9.856, 8.145, 9.907], [2.612, 1.51, 13.028], [6.322, 9.556, 6.14], [4.019, 7.942, 6.558], [8.679, 4.283, 8.414], [1.871, 4.865, 17.482], [9.232, 5.329, 9.61], [1.177, 5.092, 6.423], [6.14, 9.698, 7.758], [0.122, 8.522, 5.578], [2.545, 1.565, 14.669], [4.744, 5.787, 8.42], [5.435, 4.437, 5.805], [9.903, 0.354, 8.676], [4.281, 6.733, 11.171], [5.652, 0.36, 5.48], [0.051, 3.935, 6.201], [5.779, 4.062, 12.425], [9.838, 3.474, 7.595], [5.266, 2.725, 10.167], [8.956, 8.503, 7.614], [1.48, 0.192, 10.207], [10.366, 7.175, 14.893], [6.27, 2.223, 8.998], [4.578, 7.365, 7.995], [5.369, 8.294, 5.726], [9.338, 4.465, 5.247], [7.319, 9.644, 17.704], [8.583, 6.984, 5.336], [2.973, 9.179, 6.467], [9.397, 3.291, 12.288], [1.333, 9.26, 6.424], [5.412, 1.902, 7.642], [2.805, 10.351, 12.811], [9.041, 8.372, 5.992], [5.488, 7.556, 11.877], [1.845, 1.586, 6.323], [7.971, 6.829, 11.406], [5.596, 4.886, 7.367], [5.34, 2.635, 11.79], [6.199, 9.989, 9.342], [3.397, 1.702, 5.913], [10.32, 6.353, 11.825], [3.217, 5.222, 8.107], [0.969, 8.95, 7.981], [6.674, 5.241, 5.106], [6.548, 7.691, 24.468], [0.77, 10.18, 16.252], [0.004, 5.952, 24.841], [9.432, 5.929, 21.278], [0.122, 7.556, 20.845], [4.026, 9.377, 21.222], [2.446, 9.449, 24.888], [5.251, 9.44, 24.837], [2.764, 4.193, 23.064], [0.045, 4.204, 22.878], [2.204, 7.972, 17.925], [1.132, 7.931, 14.139], [2.446, 5.943, 24.882], [8.02, 0.694, 23.077], [6.546, 0.692, 24.464], [7.692, 9.445, 24.894], [10.488, 4.121, 20.77], [0.051, 0.696, 22.881], [1.208, 10.118, 19.24], [10.496, 2.456, 24.832], [2.77, 0.694, 23.073], [0.056, 7.136, 16.496], [5.301, 7.686, 22.879], [8.023, 7.698, 23.083], [3.081, 9.266, 19.44], [6.659, 2.668, 20.503], [6.204, 3.114, 17.981], [5.294, 4.19, 22.871], [2.44, 2.448, 24.883], [0.454, 2.926, 16.246], [0.382, 8.748, 17.702], [9.81, 7.567, 18.998], [2.344, 3.372, 16.032], [0.053, 7.71, 22.888], [4.164, 2.496, 21.182], [8.017, 4.2, 23.071], [3.884, 5.943, 23.354], [7.687, 2.445, 24.883], [9.135, 5.948, 23.367], [1.297, 4.197, 24.461], [8.06, 2.496, 19.026], [5.3, 0.687, 22.876], [5.414, 5.19, 15.724], [5.249, 5.936, 24.833], [5.598, 7.802, 20.775], [9.782, 9.416, 21.191], [2.834, 6.161, 19.157], [5.468, 1.468, 17.12], [5.245, 2.444, 24.83], [4.15, 5.986, 21.246], [2.698, 4.487, 14.458], [1.302, 7.698, 24.471], [1.297, 0.697, 24.466], [4.194, 0.552, 19.021], [3.886, 9.444, 23.36], [7.692, 5.941, 24.892], [9.13, 2.449, 23.358], [3.624, 5.972, 12.464], [0.002, 9.456, 24.852], [3.881, 2.444, 23.353], [3.565, 2.304, 17.215], [7.873, 4.144, 14.366], [9.311, 2.382, 21.176], [6.952, 4.068, 16.196], [6.632, 9.43, 20.911], [6.542, 4.193, 24.459], [0.005, 0.74, 20.567], [9.139, 9.449, 23.372], [2.771, 7.696, 23.076], [5.327, 4.308, 20.736], [4.355, 7.667, 19.179], [1.281, 5.47, 20.174], [7.796, 9.434, 14.697], [7.87, 2.216, 13.493], [9.73, 1.181, 16.498], [6.979, 8.278, 18.46], [9.531, 1.123, 18.879], [3.799, 2.307, 12.318], [10.245, 4.779, 17.138], [1.704, 9.888, 14.495], [1.258, 2.457, 20.271], [3.092, 2.451, 19.335], [9.306, 4.193, 19.118], [6.408, 9.955, 16.325], [6.917, 0.579, 18.476], [4.675, 4.872, 13.899], [8.253, 5.484, 17.03], [3.061, 7.619, 10.64], [7.311, 9.172, 12.76], [5.63, 0.726, 20.756], [6.073, 2.276, 15.466], [6.599, 5.954, 20.235], [1.614, 5.681, 12.903], [8.009, 6.492, 18.817], [8.886, 5.294, 13.013], [8.835, 0.746, 14.6], [2.011, 7.802, 20.435], [3.954, 4.422, 19.237], [0.171, 2.423, 10.071], [0.018, 5.598, 14.413], [8.86, 9.648, 17.118], [3.039, 9.617, 10.718]]}, "structure_after_r2SCAN": {"cell_angstrom": [10.5, 10.5, 30.0], "elements": "O Si O O O O O O Si Si O O O Si O O O Si O O Si O O O Si Si O Si Si Si Si O O O O O O Si Si O Si O Si O O O O O Si Si O O O Si O O O Si O O Si O Si O O Si Si O O O O O Hf O O O Hf O O O O O O O O O Hf O Hf O O O O O O O Hf O O O O O Hf O Hf O O O Hf O Hf Hf Hf O O O Hf O Hf Hf O O O Hf Hf O Hf O Hf O O Hf O O O Hf O Hf Hf Hf O Hf O O In In In O O O In In O In O O O In O O O In O O In In In O O O O O O In", "tags": "110000110001111101010001101100011000100010010101110001001001010101101000212111222211222212122122111221111212222212121111211221222122111112122111111111111111111111111111111111", "positions_angstrom": [[1.357, 1.79, 12.478], [0.771, 1.138, 9.184], [7.84, 9.416, 5.574], [8.157, 5.403, 7.363], [1.144, 0.239, 5.821], [3.814, 4.537, 5.561], [7.169, 8.847, 10.084], [7.095, 0.868, 9.393], [5.002, 1.686, 6.096], [2.759, 5.348, 6.524], [5.724, 2.92, 5.35], [6.658, 1.475, 12.195], [4.857, 10.163, 10.012], [7.092, 8.159, 11.548], [8.797, 2.476, 16.852], [5.069, 5.77, 9.994], [7.448, 3.324, 8.872], [0.582, 2.917, 11.563], [1.737, 1.59, 7.943], [9.188, 7.439, 14.348], [8.158, 5.497, 5.736], [0.932, 2.723, 5.623], [3.029, 6.828, 5.942], [1.574, 4.146, 11.448], [9.494, 6.666, 10.493], [9.995, 9.21, 8.626], [9.919, 8.125, 9.895], [2.849, 1.397, 12.951], [6.322, 9.556, 6.14], [4.019, 7.942, 6.558], [8.679, 4.283, 8.414], [2.246, 4.661, 17.296], [9.27, 5.301, 9.598], [1.177, 5.092, 6.423], [6.14, 9.698, 7.758], [0.122, 8.522, 5.578], [2.819, 1.33, 14.587], [4.744, 5.787, 8.42], [5.435, 4.437, 5.805], [9.903, 0.354, 8.676], [4.415, 6.706, 11.177], [5.652, 0.36, 5.48], [0.051, 3.935, 6.201], [6.036, 3.997, 12.36], [9.838, 3.474, 7.595], [5.314, 2.669, 10.155], [8.956, 8.503, 7.614], [1.515, 0.115, 10.155], [10.662, 6.948, 14.775], [6.301, 2.2, 8.968], [4.578, 7.365, 7.995], [5.369, 8.294, 5.726], [9.338, 4.465, 5.247], [7.703, 9.364, 17.573], [8.583, 6.984, 5.336], [2.973, 9.179, 6.467], [9.636, 3.216, 12.304], [1.333, 9.26, 6.424], [5.412, 1.902, 7.642], [2.987, 10.249, 12.621], [9.041, 8.372, 5.992], [5.595, 7.607, 11.806], [1.845, 1.586, 6.323], [8.066, 6.811, 11.374], [5.596, 4.886, 7.367], [5.566, 2.566, 11.751], [6.277, 9.976, 9.333], [3.397, 1.702, 5.913], [10.44, 6.276, 11.763], [3.217, 5.222, 8.107], [0.969, 8.95, 7.981], [6.674, 5.241, 5.106], [7.024, 7.371, 24.237], [1.114, 9.934, 16.072], [0.48, 5.633, 24.61], [9.879, 5.621, 21.039], [0.618, 7.224, 20.637], [4.48, 9.056, 20.973], [2.922, 9.129, 24.658], [5.727, 9.12, 24.607], [3.24, 3.874, 22.834], [0.521, 3.885, 22.647], [2.624, 7.747, 17.648], [1.422, 7.679, 13.982], [2.923, 5.623, 24.652], [8.496, 0.375, 22.846], [7.022, 0.372, 24.234], [8.168, 9.125, 24.663], [10.962, 3.82, 20.546], [0.527, 0.376, 22.65], [1.707, 9.868, 19.042], [10.972, 2.136, 24.601], [3.246, 0.374, 22.842], [0.391, 6.917, 16.363], [5.777, 7.366, 22.649], [8.499, 7.379, 22.853], [3.568, 8.954, 19.178], [7.14, 2.365, 20.372], [6.589, 2.834, 17.912], [5.77, 3.871, 22.641], [2.916, 2.128, 24.652], [0.838, 2.682, 16.137], [0.809, 8.533, 17.538], [10.251, 7.342, 18.827], [2.725, 3.112, 15.894], [0.529, 7.39, 22.658], [4.625, 2.18, 20.955], [8.493, 3.88, 22.84], [4.361, 5.623, 23.124], [8.164, 2.125, 24.652], [9.611, 5.629, 23.137], [1.773, 3.877, 24.23], [8.524, 2.204, 18.885], [5.776, 0.367, 22.646], [5.613, 4.902, 15.731], [5.726, 5.616, 24.602], [6.034, 7.471, 20.538], [10.269, 9.104, 20.97], [3.241, 5.859, 18.865], [5.884, 1.184, 16.997], [5.721, 2.124, 24.599], [4.633, 5.679, 21.039], [2.951, 4.256, 14.335], [1.778, 7.379, 24.24], [1.773, 0.378, 24.235], [4.681, 0.244, 18.792], [4.362, 9.124, 23.129], [8.168, 5.622, 24.661], [9.606, 2.129, 23.127], [3.869, 5.926, 12.503], [0.478, 9.137, 24.621], [4.357, 2.125, 23.123], [3.987, 2.023, 17.034], [8.076, 4.018, 14.31], [9.77, 2.075, 20.93], [7.235, 3.87, 16.143], [7.088, 9.083, 20.754], [7.018, 3.873, 24.229], [0.467, 0.43, 20.346], [9.615, 9.129, 23.141], [3.247, 7.376, 22.845], [5.765, 3.998, 20.5], [4.797, 7.335, 18.912], [1.735, 5.198, 19.991], [8.171, 9.249, 14.633], [8.098, 2.062, 13.462], [10.102, 0.962, 16.318], [7.401, 7.987, 18.326], [9.988, 0.802, 18.648], [4.071, 2.226, 12.364], [10.601, 4.533, 16.904], [2.026, 9.641, 14.314], [1.711, 2.156, 20.064], [3.545, 2.129, 19.141], [9.773, 3.914, 18.904], [6.725, 9.711, 16.251], [7.374, 0.299, 18.376], [4.916, 4.726, 13.855], [8.61, 5.246, 16.881], [3.11, 7.507, 10.702], [7.481, 9.095, 12.761], [6.139, 0.404, 20.544], [6.481, 2.04, 15.343], [7.042, 5.627, 20.024], [1.842, 5.593, 12.79], [8.495, 6.225, 18.692], [9.068, 5.19, 12.968], [9.18, 0.566, 14.447], [2.483, 7.504, 20.159], [4.347, 4.128, 19.033], [0.255, 2.375, 10.076], [0.277, 5.367, 14.326], [9.197, 9.367, 16.873], [3.079, 9.503, 10.541]]}, "run_times": ["melt and quench of 2 cells with the learned potential PET-MAD, 64 runs (174 atoms): 3,226 to 5,689 s each on 4 vCPUs (AMD EPYC, Intel Xeon).", "r²SCAN relaxation, 127 runs (174 atoms): 132 to 1,174 s each on 16 vCPUs (AMD EPYC, Intel Xeon).", "HSE06 single point, 4 runs (174 atoms): 539 to 1,012 s each on 16 vCPUs (AMD EPYC, Intel Xeon)."]}